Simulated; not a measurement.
{"formula": "WCoPt2", "space_group": "I4/mmm", "property": "orbital make-up of the electronic states", "method": {"name": "r²SCAN, with Löwdin's projections of the states", "program": "our DFT code", "known_error": "In our tests on 61 crystals, our DFT code and VASP agreed within 0.05 eV on a centre and 1 point on a share nine times in ten, but another choice of orbitals often changes a share by 10 to 60% of itself, and typically moves a centre by 0.1 eV, or by 0.3 for an early metal's d and 0.7 for a metal's p."}, "notes": ["Our DFT code projects the states on free atoms' orbitals, made orthogonal by Löwdin's method, and our own script averages over energy, so counts and shares are approximate.", "A shell's centre is the mean energy of the middle 80% of its filled states, over all its element's atoms, and its marks are the means around their 10% and 90% points. Its count includes its share of the bonds, so a formally empty shell has one too.", "Energies are from the Fermi level, and states are counted down to −12 eV, or −17 for W 5d. A shell may have gaps between its marks, so its centre is a mean and needn't be a level. Weight in a distant band can pull a mark far out, and the centre too.", "Densities of states are of both spins, and are converged to about 5%, except beside narrow peaks and in dips. Those at the Fermi level are averaged over about 0.1 eV, so beside a steep edge they take in its tail.", "The rest of the states lies in shells that aren't named, such as most elements' outer s, or in no orbital, as between the atoms. Most metals' empty p shells aren't projected on, so their neighbours' counts and shares take in part of that weight.", "These states are calculated without spin–orbit coupling, which would split Pt 5d and W 5d.", "The remaining notes are on the crystal's structure and ground state.", "r²SCAN puts the magnetic metals Cr, Fe and Co too low in energy beside many of their compounds, so one that has been made can seem unstable, most of all where that element is among its competing phases.", "r²SCAN can give a metal moments that are too large, or that the real one lacks, and can choose the wrong order."], "caution": "The crystal's structure or ground state is in some doubt; see the notes after the results.", "values": {"filled_shells": {"W 5d": {"electrons_per_atom": 5.0, "centre_eV": -3.61, "lower_mark_eV": -6.8, "upper_mark_eV": -0.6}, "Co 3d": {"electrons_per_atom": 7.7, "centre_eV": -2.61, "lower_mark_eV": -5.0, "upper_mark_eV": -0.8}, "Pt 5d": {"electrons_per_atom": 8.8, "centre_eV": -4.7, "lower_mark_eV": -6.9, "upper_mark_eV": -2.0}}, "states_at_the_fermi_level_per_eV_per_atom": 0.8, "mean_states_per_eV_per_atom_in_ranges_from_the_fermi_level": {"−1.5 to 0 eV": 0.68, "−0.3 to 0 eV": 0.65, "0 to 0.3 eV": 0.78, "0 to 1.5 eV": 0.97}, "shares_at_the_fermi_level_percent": {"W 5d": 46, "Pt 5d": 26, "Co 3d": 22, "the rest": 6}, "states_at_the_fermi_level_per_eV_per_atom_of_its_element": {"W 5d": 1.46, "Co 3d": 0.7, "Pt 5d": 0.42}}, "structure": {"cell": {"a": 3.802, "c": 7.876}, "sites": [["W", "2a", 0, 0, 0], ["Co", "2b", 0, 0, 0.5], ["Pt", "4d", 0, 0.5, 0.25]], "relaxed_in": "r²SCAN", "starting_structure": "a calculated one from the Alexandria database"}, "ground_state": {"method": "r²SCAN", "program": "our DFT code", "energy_above_hull_meV_per_atom": 105, "magnetic_order": "antiferromagnetic"}, "notes_on_the_results": {"notes": ["Within 1.5 eV of the Fermi level the density of states, per eV and atom and averaged over about 0.1 eV, is highest (1.18) at +1.05 eV. Within 1.5 eV of the Fermi level it is lowest (0.44) at −0.50 eV.", "The remaining notes are on the crystal's structure and ground state.", "In its magnetic order, a distortion strains the crystal by up to 1.2% and shifts atoms by up to 0.01 Å, which is averaged out in the structure that is given."]}, "run_times": {"this_property": ["Our DFT code, r²SCAN single point with density of states (8 atoms, 10×10×10 k-mesh, 19×19×19 k-mesh for the density of states, spin-polarised): 4.2 min on 16 vCPUs (Intel Xeon)."]}}